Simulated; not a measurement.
{"formula": "Bi2TeS2", "space_group": "R3m", "property": "point defect", "of": {"defect": "S vacancy", "site": ["S", "3a", 0, 0, 0.829]}, "method": {"name": "HSE06 supercell at one k-point, with the atoms held where r²SCAN+rVV10 left them after a search in PBEsol, and corrected for its size", "program": "VASP 6.6.1, with our DFT code for the band gap and the permittivities, our DFT code for the step to the valence-band top, and pydefect 0.10.1 for the correction", "known_error": "Seven anion vacancies' levels were 0.5 eV from measured ones on average. Any check of this hybrid's levels against measurement, here or in the notes, used r²SCAN's step from the supercell's highest filled level to the valence-band top. None was repeated with the hybrid's own step, which is used here. That step is calculated in our DFT code, and is taken to be the same in VASP."}, "notes": ["The remaining notes are on the crystal's structure and ground state.", "The ground state's two gaps alone don't show whether spin–orbit coupling has inverted the bands.", "Without spin–orbit coupling, the gap in r²SCAN+rVV10 of a compound of Pb, Bi or Po can be far wider than the real one, as it is in PbTe and Bi₂Te₃.", "With spin–orbit coupling a gap in r²SCAN+rVV10 is usually too narrow, unless the bands are inverted, so it needn't be nearer the real one than the gap without."], "caution": "Some of these results are doubtful; see the notes after them.", "structure": {"cell": {"a": 4.135, "c": 29.173}, "sites": [["Bi", "3a", 0, 0, 0], ["Bi", "3a", 0, 0, 0.2097], ["Te", "3a", 0, 0, 0.3957], ["S", "3a", 0, 0, 0.6035], ["S", "3a", 0, 0, 0.829]], "relaxed_in": "r²SCAN+rVV10", "starting_structure": "a calculated one, made by putting other elements into a structure from the Materials Project or the Crystallography Open Database and relaxing it with the learned potential PET-OMat"}, "values": {"host_band_gap_eV": 1.16, "stable_charges": [2, 0], "further_charges_may_be_stable": true, "transition_levels": [{"charges": "+2/0", "above_valence_band_eV": 1.08, "below_conduction_band_eV": 0.07}]}, "ground_state": {"method": "r²SCAN+rVV10", "program": "our DFT code", "energy_above_hull_meV_per_atom": 21, "magnetic_order": "none"}, "notes_on_the_results": {"notes": ["Charges from +2 to 0 were calculated, in a supercell of 50 atoms whose images lie 10.9 Å apart. There, at one mean-value k-point, away from Γ, VASP relaxed eight defect structures with PBEsol, and then, with r²SCAN+rVV10, the best at each charge that the defect held. A relaxation stops, often at its first step in the second functional, once it is predicted to gain under 4 meV more in the first or 8 meV in the second, and that gain is counted. One that runs out of steps may have up to 50 meV left. The size correction (after Kumagai and Oba) uses a static permittivity of 14 to 89 by axis. Of two sites it is on the one that is lowest at a charge of +2, by 0.45 eV in PBEsol. Its other charges were started only there, and on another site its levels may differ.", "VASP then ran HSE06 on three of the defect's structures and on the perfect cell, with the atoms held. Those are the states that were stable in r²SCAN or might become so, and the hybrid hasn't tested any other charge. The valence-band top is the perfect cell's highest level, moved by HSE06's own step from its k-point to the true top, and the gap of 1.2 eV is HSE06's by our DFT code. These values leave out spin–orbit coupling, which narrows the ground state's gap by 0.73 eV. The step from the perfect cell's highest filled level to the valence-band top is 0.23 eV, by two HSE06 runs in our DFT code on r²SCAN+rVV10's structures: the perfect supercell at its one k-point, and the crystal's own cell on a k-mesh. Having only one k-point shifts that level, usually downwards through the exact exchange, and counting the step from it cancels that error.", "As the Fermi level rises through the gap, the defect's charge goes from +2 to 0. (+2/0) lies 1.08 eV above the valence-band top and 0.07 eV below the conduction-band bottom. It takes more than one electron at once, but there the charge +1 lies 0.07 eV higher by a hydrogen-like estimate, so near that a negative U isn't shown. No negative state was found to be stable in the gap.", "Counting from the valence-band top, the study from r²SCAN+rVV10's energies, in the same gap, has (+2/0) at 0.95 eV.", "At a charge of +2, its 3 nearest Bi (at first 2.76 Å away) move about 0.2 Å outwards. At a charge of 0, its 3 nearest Bi (at first 2.76 Å away) move about 0.1 Å inwards.", "No run was made at a negative charge, since the search stops where PBEsol shows no level of the defect's own for more electrons, so such a state isn't ruled out."]}, "run_times": {"this_property": ["Our DFT code, r²SCAN single point, 2 runs (5 atoms): 4 s (100 k-points) and 9 s (338 k-points) on 4 vCPUs.", "Our DFT code, r²SCAN single point with band energies, 3 runs (5 atoms): from 5 s (200 k-points, bands at 7 k-points) to 20 s (200 k-points, bands at 104 k-points) on 4 vCPUs (Intel Xeon), summing to 31 s.", "Our DFT code, HSE06 single point with band energies (5 atoms, 121 k-points, bands at 4 k-points): 70 s on 16 vCPUs (Intel Xeon).", "Our DFT code, r²SCAN DFPT Γ-point phonons, permittivity and Born charges with their ground state (5 atoms, 200 k-points, 675-point k-mesh for the density and further k-points of its own for the field's response): 1.7 min on 4 vCPUs (AMD EPYC).", "pydefect, finite-size charge corrections, 9 runs: 2 to 3 s each on 4 vCPUs, summing to 24 s.", "Our DFT code, HSE06 single point of the perfect supercell for the step to the valence-band top (50 atoms, 1 k-point): 48 s on 16 vCPUs (Intel Xeon).", "Our DFT code, HSE06 single point with band edges for the step to the valence-band top (5 atoms, 147 k-points): 40 s on 16 vCPUs (Intel Xeon).", "Its runs, timed or not, include those on the perfect crystal, and the semilocal search for the defect's structures."]}}